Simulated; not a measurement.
{"step": "CH3CHCHCH2* → CH2CHCHCH2* + H*", "face": "Ru(0001)", "about": "Part of a network of reactions for the thermal atomic layer deposition of Ru on itself. The slab was cut from the crystal at rev-vdW-DF2's lattice (a = 2.711, c = 4.276 Å), and is 6.4 Å thick, with its lowest 50% of atoms held. In rev-vdW-DF2's tests of this slab with Cl, CO and an adatom, a finer k-mesh than the energies' moved an energy of adsorption by up to 0.01 eV (0.5%), a wider cell (where the site was the same) by 0.01 eV (0.6%), and more held layers by 0.07 eV (3.3%), where the percentages are of those energies' mean size.", "method": "Plane-wave PAW DFT in our DFT code. rev-vdW-DF2 made the structures and vibrations, from starts that learned potentials proposed, and r²SCAN+rVV10, optB88-vdW and RPBE are single points on those structures. optB88-vdW is close kin to rev-vdW-DF2, so their agreement shows little, and RPBE has no dispersion, so it binds large fragments too weakly. A star marks what is adsorbed. Each fragment is alone in its cell on a clean face, where a film that grows is crowded and rough. Energies are electronic, with no zero-point energy unless they say so. The slab is Ru64, with its lowest 32 atoms held, in a cell of 1.02 nm² by 22.5 Å, with a dipole correction. Its k-mesh is 2×2 shifted for structures and 3×3 shifted for energies, which are extrapolated from a Gaussian smearing of 0.2 eV. Each energy had a search for lower electronic states. rev-vdW-DF2's also tested for a magnet, and the other methods have spin only where it found one. Wavenumbers are with the slab held still, so by the reduced mass the stretch of a bond to one of its atoms is too low, by up to about half where that atom is much the lighter. Reactants and products are each at their lowest found, and apart, from runs that aren't among those timed here. Atoms count as bonded within 1.22 times the sum of their covalent radii plus 0.1 Å, and hollows of different stacking aren't told apart.", "search": "The learned potential PET-MAD began 18 scans and 40 guesses with the bonds half made, and refined the lowest, which it also tried at 24 other places. Another learned potential climbed from 32 copies of the lowest tops. DFT tried 3 of the lowest paths, and a lower one may exist. Moves between sites and conformers are taken to be faster than the step. One calculator jumped between all these structures, which is the likely cause of any warning on its trajectory's energy.", "known_errors": ["Against 15 barriers of small molecules on Ru, Rh, Ir and NiAl, derived from measurements (three are those of functionals that match molecular beams, one of them RPBE), the mean absolute error was 0.41 eV (46% of the mean size) in rev-vdW-DF2, 0.50 (55%) in r²SCAN+rVV10, 0.35 (39%) in optB88-vdW and 0.16 (18%) in RPBE. On average rev-vdW-DF2 put the 7 from the gas 0.56 eV (77%) too low, the 5 splittings on the surface 0.29 eV (31%) too low and the 3 recombinations 0.28 eV (22%) too high. In rev-vdW-DF2, 29 differences between them of over 0.2 eV (0.87 on average) were 58% off, and 86% had the right sign. So rev-vdW-DF2 missed our pass mark (0.2 eV and 25%, with differences under 50% off and 85% right in sign). RPBE met it. Trends between faces are barely tested. No measured case had a halogen, a precursor or a large ligand, or was on Mo or a silicide.", "A random 162 steps were searched again on PET-MAD alone, about three times as hard and from another seed. In rev-vdW-DF2 its top was over 0.1 eV lower (about 14% of a typical barrier) in 24, and that much higher in 11. Only 10 of the lower ones were converged saddles that lead to the products, and those were at most 0.5 eV lower.", "As a test of the program alone, VASP made r²SCAN+rVV10 single points on the same structures for 1099 steps of smaller fragments without spin. Its barriers differed from our DFT code's by a mean 0.004 eV (0.6% of their mean size), and by at most 0.03."], "outcome": "The top is a saddle that was converged on DFT's forces, with a negative curvature along its mode. DFT relaxations from its two sides gave the structures before and after it. Those could stop at 0.05 eV/Å, so either may be a shelf and no true minimum.", "top_above_the_reactants_eV": {"rev-vdW-DF2": 0.25, "r²SCAN+rVV10": 0.21, "optB88-vdW": 0.43, "RPBE": 0.47, "range": "0.26 eV, 76% of their mean size (0.22 eV without RPBE)"}, "reaction_energy_eV": {"rev-vdW-DF2": -0.45, "r²SCAN+rVV10": -0.55, "optB88-vdW": -0.29, "RPBE": -0.21, "range": "0.34 eV, 91% of their mean size (0.26 eV without RPBE)", "signs": "agree"}, "rates": {"about": "By transition-state theory, at kT/h over the highest in free energy of the top and the two sides, with no tunnelling, diffusion or count of equivalent paths. Where two fragments meet, a constant is per site, and is to be multiplied by both coverages. The adsorbate's atoms vibrate harmonically on a rigid slab, with imaginary modes and those under 50 cm⁻¹ raised to that, which understates the entropy of what is loosely bound.", "°C": [200, 300, 400], "forward": {"rev-vdW-DF2_zero_point_change_to_the_top_eV": -0.16, "rev-vdW-DF2_prefactor_over_the_top_at_300_°C_per_s": "2.0e+12", "log10_rate_constant_per_s": {"rev-vdW-DF2": [11.3, 11.5, 11.7], "r²SCAN+rVV10": [11.8, 11.9, 12.0], "optB88-vdW": [9.4, 10.0, 10.4], "RPBE": [9.0, 9.6, 10.0], "range": [2.8, 2.3, 2.0], "range_without_RPBE": [2.4, 1.9, 1.6]}}, "backward": {"rev-vdW-DF2_zero_point_change_to_the_top_eV": -0.01, "rev-vdW-DF2_prefactor_over_the_top_at_300_°C_per_s": "1.2e+13", "log10_rate_constant_per_s": {"rev-vdW-DF2": [5.6, 6.9, 7.9], "r²SCAN+rVV10": [5.0, 6.4, 7.5], "optB88-vdW": [5.4, 6.8, 7.8], "RPBE": [5.9, 7.2, 8.1], "range": [0.9, 0.8, 0.6], "range_without_RPBE": [0.6, 0.5, 0.4]}}}, "in_rev-vdW-DF2": {"apart": {"CH3CHCHCH2*": "C to 1 Ru (×2); C to 2 Ru", "CH2CHCHCH2*": "C to 1 Ru (×2); C to 3 Ru (×2)", "H*": "H to 3 Ru"}, "along_the_path": {"before": {"eV_against_the_top_on_the_structures_mesh": -0.21, "parting_C8–H10_Å": 1.11, "bonded": "C to 2 Ru; C to 1 Ru (×2)"}, "top": {"eV_against_the_top_on_the_structures_mesh": 0.0, "parting_C8–H10_Å": 1.47, "bonded": "C to 2 Ru; C to 1 Ru (×2); C to 3 Ru; H to 1 Ru"}, "after": {"eV_against_the_top_on_the_structures_mesh": -0.52, "parting_C8–H10_Å": 2.4, "bonded": "C to 3 Ru; C to 1 Ru (×2); C to 2 Ru; H to 3 Ru"}}, "at_the_top": {"bonds_to_the_slab_Å": {"C1–Ru(s)": [2.28, 2.37], "C4–Ru(s)": [2.12], "C6–Ru(s)": [2.39, 2.48, 2.54], "C8–Ru(s)": [2.27], "H10–Ru(s)": [1.71]}, "own_bonds_Å": {"C1–C4": 1.46, "C4–C6": 1.45, "C6–C8": 1.46}, "bader_charge_e": -0.41, "bader_charges_e": {"C1": -0.25, "C4": -0.1, "C6": -0.15, "C8": -0.1}, "work_function_eV": {"clean": 5.3, "with_it": 4.32}, "d_band_centre_of_the_bonded_atoms_when_clean_eV": -1.46, "largest_move_of_a_slab_atom_Å": 0.12, "wavenumbers_cm-1": "853i 105 118 171 265 300 309 337 447 507 537 670 790 845 912 990 1015 1042 1088 1093 1102 1161 1234 1311 1367 1407 1728 2541 2561 2915 2979 3040 3059", "structure_Å": "C1 0.00 0.00 1.83; H2 -0.97 0.56 2.02; H3 -0.05 -1.00 2.29; C4 1.21 0.75 2.14; H5 2.00 0.27 2.72; C6 1.28 2.19 1.94; H7 0.29 2.74 2.02; C8 2.44 2.97 2.38; H9 2.20 3.95 2.80; H10 3.51 3.44 1.49; H11 3.15 2.40 3.00; Ru(s) -1.44 0.54 0.03; Ru(s) 1.30 0.52 0.03; Ru(s) 2.65 2.92 0.12; Ru(s) -0.08 2.96 0.02"}}, "run_times": ["a search for a fragment's poses with the learned potential PET-MAD (75 atoms): 576 s on 16 vCPUs (AMD EPYC).", "a search for a step's saddles with the learned potential PET-MAD (75 atoms): 809 s on 16 vCPUs (AMD EPYC).", "rev-vdW-DF2 search for a saddle and its ends in our DFT code, with the learned potential PET-MAD choosing the steps, 2 runs (75 atoms): 438 to 573 s each on 16 vCPUs (AMD EPYC).", "rev-vdW-DF2 relaxation of a slab in our DFT code (64 atoms): 29 s on 16 vCPUs (AMD EPYC).", "rev-vdW-DF2 single point on a slab in our DFT code, with a search for lower electronic states, 3 runs (64 to 75 atoms): 16 to 365 s each on 16 vCPUs (AMD EPYC).", "r²SCAN+rVV10 single point on a slab in our DFT code, with a search for lower electronic states, 2 runs (64 to 75 atoms): 130 to 232 s each on 16 vCPUs (AMD EPYC).", "optB88-vdW single point on a slab in our DFT code, with a search for lower electronic states, 2 runs (64 to 75 atoms): 32 to 83 s each on 16 vCPUs (AMD EPYC).", "RPBE single point on a slab in our DFT code, with a search for lower electronic states, 2 runs (64 to 75 atoms): 24 to 50 s each on 16 vCPUs (AMD EPYC).", "searches for saddles and their ends with a learned potential, and not DFT (75 atoms): 15 s on one shared H100.", "rev-vdW-DF2 force constants of an adsorbate by finite differences in our DFT code, 2 runs (75 atoms): 504 to 822 s each on 16 vCPUs (AMD EPYC)."]}